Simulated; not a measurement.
{"material": "amorphous Sc₀.₇Ga₀.₃O₁.₅ on Si", "family": "amorphous insulators on silicon, germanium and other cubic channels", "design": {"channel": "Si", "host": "Sc", "guest": "Ga", "share": 0.3, "nitrogen": 0}, "what": "one cell of amorphous Sc₀.₇Ga₀.₃O₁.₅", "formula": "Ga13Sc31O66", "method": "Quenched from the melt with the learned potential PET-MAD, which also gave the vibrations, and relaxed with its cell in r²SCAN (our DFT code). The gap with vibrations is from one snapshot, so its difference from the gap at rest is noisy. A gap is at Γ. It passes over one filled level for every 20 anions, and up to as many empty ones that are spread over fewer than ten atoms. Our DFT code is version 0.2.0, and VASP is version 6.6.1, in our patched build r10. PET-MAD gives forces in two ways, as the gradient of its energy and by a quicker direct prediction, which needn't agree with it. This cell was quenched with the gradient, and the glasses in the method's own check against measurements with the direct forces. The optical permittivity is from r²SCAN in VASP.", "check_against_measurements": {"summary": "This method failed its check, against internal photoemission from one group on 12 channels and photoemission from seven groups on silicon. Between channels, a change in the insulator's conduction edge over the channel's valence edge was 0.68 eV off (root mean square), where 0.5 was allowed and predicting no change gives 0.70. A change of insulator was 0.69 eV off for electrons, against 0.64, and 0.87 for holes, against 0.92. Without silica, both were about twice as far off as predicting no change. Against internal photoemission, the conduction edges of insulators other than silica lay 0.5 eV too low on silicon, on average, and 0.5 eV too high on germanium. Barriers for holes were 0.7 eV too high on average, and Al₂O₃'s and HfO₂'s on silicon 0.9 to 2.3 eV too high. Nine of the alloy channels weren't compared, SiGe among them. The channel's gap, which the barrier for electrons subtracts, is unchecked, as are the density, the permittivity and the bonds.", "properties": {}}, "caveats": ["By our own rule, a cell is partly crystallised if its cations' strongest Bragg peak is over half a perfect crystal's. Glassy ones have 0.15 to 0.4 of it, and some lie between.", "The hybrid's gaps of these glasses can miss those of real films by about 2 eV either way. Silica's is 9.9 eV against a measured 8.9 (Afanas'ev and Stesmans, 2000)."], "quench_ps": 14.1, "partly_crystallised": false, "density_g_cm3": 4.163, "optical_permittivity_zz": 4.024, "gap_ev": {"r2scan": 4.058, "hse06": 5.143, "dielectric_dependent_pbe0": 5.872, "dielectric_dependent_pbe0_with_vibrations": 5.711}, "cations": {"Ga": {"anions_around": 4.615, "median_bond_angstrom": 1.901}, "Sc": {"anions_around": 5.968, "median_bond_angstrom": 2.126}}, "largest_force_left_ev_angstrom": 0.018, "structure_from_learned_potential": {"lattice_angstrom": [[11.114, 0.0, 0.0], [0.0, 11.114, 0.0], [0.0, 0.0, 11.114]], "sites_fractional": [["O", 0.5159, 0.7688, 0.2831], ["Sc", 0.9106, 0.9315, 0.817], ["O", 0.0831, 0.0617, 0.4845], ["O", 0.6302, 0.3391, 0.0448], ["O", 0.1021, 0.9373, 0.9003], ["Sc", 0.0488, 0.4139, 0.9987], ["Sc", 0.5705, 0.1928, 0.1379], ["Sc", 0.0965, 0.128, 0.9322], ["Sc", 0.4264, 0.704, 0.4351], ["O", 0.079, 0.4029, 0.4908], ["Sc", 0.2871, 0.3272, 0.8407], ["O", 0.5403, 0.5363, 0.3641], ["O", 0.3039, 0.6064, 0.3421], ["O", 0.7225, 0.1501, 0.8416], ["O", 0.7182, 0.9433, 0.3947], ["O", 0.7595, 0.6757, 0.3514], ["Ga", 0.9808, 0.6662, 0.5102], ["O", 0.3751, 0.0511, 0.501], ["Sc", 0.7402, 0.7453, 0.9778], ["O", 0.2548, 0.1331, 0.3074], ["Ga", 0.6671, 0.0676, 0.4998], ["Ga", 0.5729, 0.6262, 0.2172], ["Sc", 0.7878, 0.399, 0.1157], ["O", 0.2688, 0.1428, 0.8424], ["O", 0.0654, 0.2329, 0.0901], ["O", 0.9129, 0.0479, 0.9829], ["O", 0.3605, 0.8934, 0.0314], ["Sc", 0.3805, 0.447, 0.3067], ["O", 0.5491, 0.782, 0.7802], ["O", 0.7019, 0.6082, 0.8685], ["Sc", 0.2339, 0.9411, 0.4745], ["Ga", 0.3325, 0.5435, 0.0296], ["O", 0.0905, 0.3033, 0.8518], ["O", 0.1933, 0.379, 0.28], ["O", 0.5915, 0.7432, 0.5342], ["Sc", 0.626, 0.9015, 0.2157], ["O", 0.2073, 0.9819, 0.6622], ["Ga", 0.788, 0.2545, 0.3824], ["O", 0.8275, 0.6257, 0.574], ["O", 0.2485, 0.3956, 0.0169], ["Ga", 0.0935, 0.1057, 0.6478], ["O", 0.9772, 0.1017, 0.7615], ["O", 0.9499, 0.8294, 0.4718], ["O", 0.4989, 0.1428, 0.9783], ["Sc", 0.5768, 0.503, 0.9633], ["Sc", 0.1728, 0.6969, 0.2554], ["Ga", 0.4606, 0.7915, 0.9397], ["Ga", 0.7429, 0.0565, 0.9715], ["O", 0.9076, 0.3945, 0.6964], ["O", 0.4115, 0.5955, 0.5988], ["O", 0.8795, 0.3462, 0.9762], ["Sc", 0.5731, 0.2619, 0.852], ["O", 0.4482, 0.2512, 0.7079], ["Sc", 0.3871, 0.0827, 0.6768], ["Sc", 0.7778, 0.5151, 0.7304], ["O", 0.8098, 0.4175, 0.3842], ["O", 0.4612, 0.524, 0.1371], ["O", 0.3746, 0.3351, 0.4587], ["Sc", 0.0951, 0.7097, 0.9575], ["O", 0.7268, 0.914, 0.8843], ["O", 0.9582, 0.0165, 0.2387], ["O", 0.0486, 0.557, 0.9003], ["O", 0.7086, 0.5786, 0.1209], ["Sc", 0.7006, 0.54, 0.4549], ["Ga", 0.3667, 0.0489, 0.9529], ["O", 0.2222, 0.738, 0.8164], ["O", 0.92, 0.7897, 0.9317], ["O", 0.7019, 0.3758, 0.8106], ["O", 0.0203, 0.6207, 0.3523], ["O", 0.1787, 0.2415, 0.6209], ["Sc", 0.8614, 0.2701, 0.8162], ["O", 0.7934, 0.2387, 0.2101], ["Ga", 0.2318, 0.8998, 0.804], ["Sc", 0.8792, 0.6582, 0.2193], ["O", 0.426, 0.2815, 0.2179], ["O", 0.4318, 0.6281, 0.9225], ["Sc", 0.0845, 0.4131, 0.6664], ["O", 0.231, 0.8634, 0.3038], ["O", 0.2667, 0.4542, 0.709], ["O", 0.8238, 0.1355, 0.4964], ["Sc", 0.2453, 0.2543, 0.16], ["Sc", 0.9275, 0.0002, 0.4158], ["O", 0.6822, 0.0467, 0.1187], ["O", 0.482, 0.0354, 0.2433], ["Sc", 0.3165, 0.9768, 0.1947], ["O", 0.0289, 0.7537, 0.1462], ["Sc", 0.7613, 0.7961, 0.5001], ["O", 0.2465, 0.092, 0.0675], ["O", 0.6197, 0.5064, 0.6272], ["O", 0.29, 0.7831, 0.5374], ["O", 0.5803, 0.0305, 0.6389], ["O", 0.7979, 0.8864, 0.6635], ["Sc", 0.2477, 0.6488, 0.6632], ["Ga", 0.6476, 0.9113, 0.7333], ["Sc", 0.1607, 0.2483, 0.4344], ["Ga", 0.5499, 0.6577, 0.6704], ["O", 0.0822, 0.6074, 0.6225], ["Ga", 0.9524, 0.1762, 0.1945], ["O", 0.4538, 0.3995, 0.8853], ["Sc", 0.4307, 0.1703, 0.3728], ["O", 0.5848, 0.7957, 0.0517], ["O", 0.7968, 0.8164, 0.1488], ["O", 0.219, 0.6466, 0.086], ["Sc", 0.4252, 0.4096, 0.6148], ["Sc", 0.944, 0.9015, 0.0988], ["O", 0.9893, 0.2456, 0.3417], ["O", 0.6165, 0.1987, 0.4043], ["Sc", 0.013, 0.4323, 0.3312], ["O", 0.9466, 0.4884, 0.1611], ["O", 0.3951, 0.9495, 0.813]]}, "structure_after_r2scan": {"lattice_angstrom": [[10.873, -0.174, 0.091], [-0.174, 11.412, -0.07], [0.091, -0.07, 10.792]], "sites_fractional": [["O", 0.5202, 0.7774, 0.3105], ["Sc", 0.9381, 0.9134, 0.78], ["O", 0.0806, 0.0649, 0.4868], ["O", 0.6259, 0.3392, 0.0555], ["O", 0.0889, 0.9433, 0.9247], ["Sc", 0.0533, 0.4066, 0.999], ["Sc", 0.5758, 0.1862, 0.1467], ["Sc", 0.0887, 0.1321, 0.9372], ["Sc", 0.4303, 0.7002, 0.453], ["O", 0.0685, 0.4008, 0.486], ["Sc", 0.2818, 0.3187, 0.8237], ["O", 0.5391, 0.5496, 0.3645], ["O", 0.3039, 0.6104, 0.3527], ["O", 0.7145, 0.1661, 0.8478], ["O", 0.7208, 0.9398, 0.3911], ["O", 0.7487, 0.6755, 0.3349], ["Ga", 0.9902, 0.6636, 0.5017], ["O", 0.347, 0.0537, 0.5202], ["Sc", 0.738, 0.769, 0.953], ["O", 0.2533, 0.1441, 0.3097], ["Ga", 0.6715, 0.068, 0.4939], ["Ga", 0.5805, 0.6442, 0.2135], ["Sc", 0.7894, 0.3921, 0.1304], ["O", 0.2558, 0.1361, 0.8295], ["O", 0.0724, 0.2397, 0.0944], ["O", 0.9134, 0.0742, 0.0206], ["O", 0.368, 0.9036, 0.0492], ["Sc", 0.3831, 0.4522, 0.3048], ["O", 0.5668, 0.8244, 0.8364], ["O", 0.6783, 0.6263, 0.8319], ["Sc", 0.216, 0.9224, 0.4944], ["Ga", 0.3453, 0.528, 0.0041], ["O", 0.0811, 0.2985, 0.844], ["O", 0.2004, 0.3814, 0.2752], ["O", 0.6082, 0.7713, 0.6029], ["Sc", 0.6215, 0.9066, 0.2235], ["O", 0.1221, 0.941, 0.6739], ["Ga", 0.7991, 0.2492, 0.376], ["O", 0.8274, 0.6202, 0.5569], ["O", 0.2507, 0.3831, 0.0067], ["Ga", 0.0891, 0.1079, 0.6563], ["O", 0.9662, 0.1008, 0.7752], ["O", 0.9595, 0.8195, 0.4595], ["O", 0.4771, 0.1586, 0.9822], ["Sc", 0.6, 0.5035, 0.9678], ["Sc", 0.183, 0.6944, 0.2461], ["Ga", 0.4556, 0.7922, 0.9715], ["Ga", 0.754, 0.0617, 0.9631], ["O", 0.8968, 0.3888, 0.6861], ["O", 0.4377, 0.6042, 0.6282], ["O", 0.8815, 0.3315, 0.9876], ["Sc", 0.5705, 0.2746, 0.8697], ["O", 0.4483, 0.2594, 0.7163], ["Sc", 0.4066, 0.0871, 0.6849], ["Sc", 0.7686, 0.5069, 0.7106], ["O", 0.8056, 0.4105, 0.3423], ["O", 0.4659, 0.5341, 0.1291], ["O", 0.3843, 0.3467, 0.4627], ["Sc", 0.0844, 0.6809, 0.9518], ["O", 0.7662, 0.9293, 0.8647], ["O", 0.9699, 0.0087, 0.2419], ["O", 0.0547, 0.5325, 0.8735], ["O", 0.7209, 0.5708, 0.1096], ["Sc", 0.7048, 0.5236, 0.4369], ["Ga", 0.3578, 0.0467, 0.9534], ["O", 0.2067, 0.741, 0.8249], ["O", 0.9221, 0.7703, 0.8999], ["O", 0.7016, 0.4, 0.8392], ["O", 0.0247, 0.6169, 0.3396], ["O", 0.1687, 0.2455, 0.6223], ["Sc", 0.8664, 0.2725, 0.8179], ["O", 0.7777, 0.216, 0.2026], ["Ga", 0.2099, 0.8975, 0.8103], ["Sc", 0.8802, 0.6591, 0.2006], ["O", 0.4341, 0.2842, 0.226], ["O", 0.4269, 0.6469, 0.8967], ["Sc", 0.0793, 0.4199, 0.6682], ["O", 0.2275, 0.8621, 0.3144], ["O", 0.2683, 0.4556, 0.7071], ["O", 0.8293, 0.1349, 0.4933], ["Sc", 0.2548, 0.2559, 0.1534], ["Sc", 0.9264, 0.9909, 0.42], ["O", 0.6541, 0.0286, 0.0925], ["O", 0.4801, 0.0407, 0.2601], ["Sc", 0.3071, 0.9903, 0.2134], ["O", 0.0379, 0.7513, 0.1337], ["Sc", 0.762, 0.7858, 0.4925], ["O", 0.2387, 0.0891, 0.0706], ["O", 0.6334, 0.458, 0.595], ["O", 0.2962, 0.7806, 0.5592], ["O", 0.5851, 0.0324, 0.6382], ["O", 0.8172, 0.9037, 0.6344], ["Sc", 0.2539, 0.6413, 0.6804], ["Ga", 0.6597, 0.9085, 0.7138], ["Sc", 0.1438, 0.2445, 0.4332], ["Ga", 0.5409, 0.6816, 0.7426], ["O", 0.0874, 0.6065, 0.6178], ["Ga", 0.9432, 0.1598, 0.1775], ["O", 0.4516, 0.4215, 0.8878], ["Sc", 0.426, 0.1827, 0.3867], ["O", 0.5834, 0.7642, 0.0797], ["O", 0.8063, 0.8202, 0.1264], ["O", 0.2239, 0.6233, 0.0741], ["Sc", 0.4474, 0.4183, 0.6186], ["Sc", 0.9656, 0.9034, 0.087], ["O", 0.9791, 0.2474, 0.3274], ["O", 0.6169, 0.1964, 0.4083], ["Sc", 0.0251, 0.4341, 0.3164], ["O", 0.9561, 0.4946, 0.1455], ["O", 0.3706, 0.9513, 0.8063]]}, "run_times": ["r²SCAN and HSE06 on the channel's crystal in our DFT code (8 atoms): 26 s on 16 vCPUs (Intel Xeon).", "melt and quench of the insulator on the channel with PET-MAD, 10 runs (229 atoms): 503 to 1,464 s each on 16 vCPUs (AMD EPYC, Intel Xeon).", "r²SCAN relaxation of the stack in our DFT code, 10 runs (229 atoms): 102 to 337 s each on 16 vCPUs (AMD EPYC, Intel Xeon).", "melt, quench and vibrations of the glass with PET-MAD, on its energy's gradient, 6 runs (110 atoms): 4,168 to 4,472 s each on 4 vCPUs (AMD EPYC).", "r²SCAN relaxation of the glass in our DFT code, 6 runs (110 atoms): 102 to 1,292 s each on 16 vCPUs (AMD EPYC, Intel Xeon).", "levels of the glass in our DFT code, once with HSE06 and twice with dielectric-dependent PBE0, 6 runs (110 atoms): 238 to 646 s each on 16 vCPUs (AMD EPYC, Intel Xeon)."]}